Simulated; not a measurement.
{"formula": "InRuO4", "space_group": "P2/c", "property": "phonon spectrum", "method": {"name": "harmonic phonons by finite displacements in r²SCAN", "program": "The DFT code for the forces and phonopy 4.13 for the interpolation, with our own scripts for the force constants and sums", "known_error": "In our tests of r²SCAN on magnetic insulators, mostly with a U, the highest optical frequency at Γ, without any longitudinal shift, was typically 1% from the measured one and at worst 35% (17 crystals), and the entropy, which lacks the spins' part, up to 22% too low (4)."}, "notes": ["The force constants are from frozen waves at 8 distinct wavevectors, on a superlattice that is at least 9 Å across.", "The LO–TO splitting is from Born charges and ε∞ found by perturbation theory with PBEsol+U, on the crystal as relaxed in PBEsol+U, with a U of 3.5 eV on Ru, so the longitudinal modes and the highest frequency are less sure than the rest.", "The sums over the modes are given whether or not the crystal survives to each temperature, and leave out anharmonicity, thermal expansion and the spins' part.", "An instability between the calculated wavevectors could be missed, as could a weak one to a uniform strain.", "The Debye temperature is that of a Debye spectrum with the same mean frequency, and can lie far from the usual one, which rests on the sound waves.", "The dispersion's lines are in the reciprocal axes of the conventional cell, and run from Γ up to the wave that doubles the primitive cell. A point with * is interpolated, which is least sure for the lowest branches, and can make a real mode imaginary. At ζ = 0 the longitudinal modes have their shift for that direction. On a superlattice under 10 Å across, a low mode with * can be off by half or more, as one was in our test of HfVGe. Here the interpolation may well make the lowest modes too soft.", "Wavevectors q are in the reciprocal axes of the conventional cell.", "The remaining notes are on the crystal's structure and ground state.", "r²SCAN can choose the wrong magnetic order, or give one to a crystal that really has none."], "caution": "Some of these results are doubtful; see the notes after them.", "structure": {"cell": {"a": 4.688, "b": 5.74, "c": 5.197, "beta": 92.83}, "sites": [["In", "2e", 0, 0.1725, 0.25], ["Ru", "2f", 0.5, 0.6535, 0.25], ["O", "4g", 0.2465, 0.1241, 0.6017], ["O", "4g", 0.2838, 0.3986, 0.0581]], "relaxed_in": "r²SCAN", "starting_structure": "a calculated one from the Open Quantum Materials Database"}, "values": {"has_imaginary_modes": false, "highest_frequency_cm-1": 768, "optical_frequencies_at_gamma_cm-1": [125, 139, 145, 148, 187, 190, 206, 228, 242, 260, 291, 297, 306, 315, 336, 343, 372, 395, 434, 451, 477, 477, 478, 507, 529, 535, 580, 595, 596, 629, 662, 666, 761], "frequencies_at_zone_boundary_cm-1": {"q = (1/2, 1/2, 0)": [73, 88, 129, 129, 139, 146, 192, 202, 205, 208, 228, 240, 264, 267, 278, 294, 316, 322, 337, 371, 411, 440, 451, 477, 481, 487, 530, 548, 552, 556, 615, 627, 627, 666, 733, 735], "q = (0, 1/2, 0)": [85, 89, 97, 116, 148, 156, 160, 163, 190, 207, 238, 247, 284, 288, 292, 298, 312, 332, 360, 365, 429, 433, 435, 466, 478, 495, 513, 519, 564, 588, 612, 633, 634, 644, 718, 768], "q = (1/2, 0, 1/2)": [87, 87, 121, 121, 154, 154, 165, 165, 205, 205, 238, 238, 260, 260, 291, 291, 320, 320, 354, 354, 429, 429, 461, 461, 481, 481, 519, 519, 565, 565, 592, 592, 675, 675, 724, 724], "q = (0, 0, 1/2)": [94, 94, 113, 113, 143, 143, 162, 162, 192, 192, 225, 225, 272, 272, 287, 287, 337, 337, 351, 351, 405, 405, 465, 465, 493, 493, 535, 535, 566, 566, 615, 615, 672, 672, 721, 721], "q = (1/2, 0, 0)": [102, 114, 121, 127, 152, 170, 177, 179, 186, 203, 233, 237, 255, 270, 272, 296, 324, 328, 336, 356, 398, 442, 463, 476, 481, 485, 517, 528, 562, 570, 579, 584, 637, 696, 724, 767], "q = (0, 1/2, 1/2)": [108, 108, 131, 131, 144, 144, 172, 172, 203, 203, 218, 218, 277, 277, 284, 284, 333, 333, 350, 350, 417, 417, 478, 478, 496, 496, 513, 513, 567, 567, 598, 598, 668, 668, 731, 731], "q = (1/2, 1/2, 1/2)": [112, 112, 119, 119, 127, 127, 160, 160, 206, 206, 256, 256, 261, 261, 294, 294, 316, 316, 361, 361, 437, 437, 454, 454, 487, 487, 518, 518, 570, 570, 607, 607, 670, 670, 713, 713]}, "dispersion_cm-1": {"(ζ, 0, 0)": {"ζ = 0": [0, 0, 0, 125, 139, 145, 157, 187, 206, 218, 228, 256, 260, 291, 297, 306, 316, 336, 343, 372, 403, 434, 451, 477, 477, 479, 507, 534, 535, 581, 595, 629, 662, 666, 716, 761], "ζ = 1/4*": [62, 63, 101, 132, 136, 156, 168, 174, 206, 209, 231, 250, 266, 279, 289, 296, 309, 331, 351, 362, 400, 438, 456, 477, 480, 484, 513, 530, 543, 561, 610, 613, 626, 692, 721, 764], "ζ = 1/2": [102, 114, 121, 127, 152, 170, 177, 179, 186, 203, 233, 237, 255, 270, 272, 296, 324, 328, 336, 356, 398, 442, 463, 476, 481, 485, 517, 528, 562, 570, 579, 584, 637, 696, 724, 767]}, "(0, ζ, 0)": {"ζ = 0": [0, 0, 0, 125, 139, 145, 148, 190, 206, 215, 228, 242, 260, 293, 297, 306, 315, 343, 347, 372, 395, 434, 451, 477, 478, 488, 507, 529, 580, 595, 596, 629, 631, 662, 707, 761], "ζ = 1/4*": [50, 52, 87, 119, 124, 151, 168, 181, 201, 202, 234, 254, 262, 290, 298, 302, 314, 338, 351, 371, 407, 434, 446, 472, 481, 491, 510, 523, 572, 591, 604, 629, 634, 654, 713, 764], "ζ = 1/2": [85, 89, 97, 116, 148, 156, 160, 163, 190, 207, 238, 247, 284, 288, 292, 298, 312, 332, 360, 365, 429, 433, 435, 466, 478, 495, 513, 519, 564, 588, 612, 633, 634, 644, 718, 768]}, "(0, 0, ζ)": {"ζ = 0": [0, 0, 0, 125, 139, 145, 153, 187, 190, 206, 228, 242, 260, 291, 297, 306, 317, 336, 343, 372, 426, 434, 451, 477, 477, 507, 519, 535, 580, 581, 595, 629, 662, 662, 666, 761], "ζ = 1/4*": [55, 59, 99, 132, 137, 143, 155, 172, 172, 210, 224, 229, 271, 275, 294, 315, 323, 329, 342, 366, 409, 430, 454, 469, 489, 499, 526, 538, 568, 574, 603, 625, 667, 668, 686, 750], "ζ = 1/2": [94, 94, 113, 113, 143, 143, 162, 162, 192, 192, 225, 225, 272, 272, 287, 287, 337, 337, 351, 351, 405, 405, 465, 465, 493, 493, 535, 535, 566, 566, 615, 615, 672, 672, 721, 721]}}, "density_of_states": {"bin_width_cm-1": 40, "percent_of_modes": [0, 2, 6, 9, 8, 7, 6, 8, 7, 2, 5, 7, 8, 5, 5, 4, 4, 3, 3, 0]}, "mean_frequency_cm-1": 370, "mean_frequency_by_element_cm-1": {"In": 166, "Ru": 267, "O": 447}, "debye_temperature_of_the_mean_frequency_K": 710, "widest_gap_cm-1": 23, "branch_groups": [{"branches": 20, "range_cm-1": [0, 372], "kinetic_energy_percent": {"O": 46, "In": 29, "Ru": 25}}, {"branches": 16, "range_cm-1": [395, 768], "kinetic_energy_percent": {"O": 93}}], "zero_point_energy_meV_per_atom": 68.8, "vibrational_free_energy_meV_per_atom": {"50 K": 69, "100 K": 67, "200 K": 59, "298 K": 44, "600 K": -38, "1000 K": -202}, "vibrational_entropy_J_per_K_mol_atoms": {"50 K": 0.9, "100 K": 4.1, "200 K": 11.5, "298 K": 18.2, "600 K": 33.1, "1000 K": 45.2}, "isochoric_heat_capacity_J_per_K_mol_atoms": {"50 K": 2.4, "100 K": 7.1, "200 K": 14.6, "298 K": 18.8, "600 K": 23.0, "1000 K": 24.2}, "isochoric_specific_heat_at_298_K_J_per_g_K": 0.403, "mean_on_site_force_constant_N_per_m": {"In": 236, "Ru": 558, "O": 215}, "rms_displacement_along_one_axis_at_298_K_Å": null, "rms_displacement_along_one_axis_at_0_K_Å": null, "rms_displacement_by_axis_at_298_K_Å": null}, "ground_state": {"method": "r²SCAN", "program": "dft", "energy_above_hull_meV_per_atom": 0, "magnetic_order": "antiferromagnetic"}, "notes_on_the_results": {"notes": ["No mode is imaginary at the wavevectors that were calculated. Between them the interpolation dips to 4i cm⁻¹ in a few modes, which is probably its own error.", "The optical frequencies at Γ are without the shift of the longitudinal modes, which takes none above the highest.", "The zone's boundary is listed only where a wave doubles the cell. The softest mode there has 64% of its kinetic energy on In and 27% on Ru. In moves furthest.", "The displacements are unsettled and may be far off, and the sums at 50 to 200 K are less sure than the rest, since they rest on the longest waves, which the interpolation makes too soft.", "The forces are those of its calculated antiferromagnetic order at 0 K.", "The remaining notes are on the crystal's structure and ground state.", "Without a U, the gap in r²SCAN of a compound with moments on an open d shell can be several times too narrow.", "The ground state leaves out spin–orbit coupling, which is strong on Ru, and can change or remove the moments, and with them the order and any gap."]}, "run_times": {"this_property": ["r²SCAN single point, 85 runs (spin-polarised): from 18 s (12 atoms, 384 k-points) to 70 s (24 atoms, 192 k-points) on 16 vCPUs (AMD EPYC), summing to 69 min.", "PBEsol+U single point, 3 runs (12 atoms, spin-polarised): from 13 s (72 k-points) to 36 s (288 k-points) on 4 vCPUs (AMD EPYC), summing to 81 s.", "PBEsol+U relaxation (12 atoms, 150 k-points, spin-polarised, 7 steps): 16 s on 16 vCPUs (AMD EPYC).", "PBEsol+U single point with band energies, 3 runs (12 atoms, 280 k-points, spin-polarised): from 13 s (bands at 40 k-points) to 27 s (bands at 261 k-points) on 16 vCPUs (AMD EPYC), summing to 55 s.", "PBEsol+U DFPT permittivity and Born charges with their ground state (12 atoms, 160 k-points, further k-points of its own for the field's response, spin-polarised): 51 s on 16 vCPUs (AMD EPYC).", "phonopy, phonon spectrum and thermal properties from given force constants (12 atoms): 3 s on 4 vCPUs (AMD EPYC).", "phonopy, phonon density of states from given force constants (12 atoms): 2 s on 4 vCPUs (AMD EPYC).", "phonopy, phonon dispersion from given force constants (12 atoms): 2 s on 4 vCPUs (AMD EPYC).", "Together these used 19 vCPU-hours."]}}